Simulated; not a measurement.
{"film": "amorphous Ga–Zn oxide (Ga:Zn = 1:2)", "defect": "one H in an oxygen vacancy", "method": "Plane-wave PAW DFT in our DFT code, at the one k-point (¼, ¼, ¼) and at the film's own fixed lattice. r²SCAN found the structures, with the middle of a smooth cutoff at 330 eV in the searches and then at 540 eV. HSE06, DD-PBE0 and HISS are single points at those structures, at 510 eV. DD-PBE0 has 1/ε∞ = 0.302 of exact exchange, by the film's calculated ε∞, and HISS is a double range-separated hybrid. An even number of electrons was relaxed without spin, and then tested for a lower magnetic state in r²SCAN, but in the hybrids only at saddles with a narrow gap. \"HSE06, relaxed\" is no single point, but has each structure converged again in HSE06. At each charge DFT relaxed starting structures about the site, and for a full shell that stayed there a learned potential proposed more. The lowest form at the site was taken, which needn't be the lowest in the cell. Where hops were searched, it then settled, step by step, into any lower minimum that it reaches with its electrons kept, either over less than 0.2 eV or, if that minimum is no hop away, by a way no higher than its lowest hop. Values are for the settled form unless they say otherwise. Only forms with the H on metal were searched, and a hydroxyl beside trapped electrons may lie lower. Further electrons count as the defect's if a metal within 4.2 Å of the H has a good share of them, so their trap may be a new bond beside it. Some starts at −1 moved metals or an O by 1 to 3 Å to make room for one, and how fast such a form arises is unknown. The learned potential followed up only the first round of those starts, and only where that gave a new or lower form. A formation energy has the Fermi level at the conduction edge, counts O from ½O₂ and H from ½H₂ at rest, and has Kumagai and Oba's correction for a charge's images. A level (q/q′) is the Fermi level at which those charges tie. Levels are counted from the same method's conduction edge in the perfect cell, with its atoms at rest, so a negative one is in the gap and a positive one in the band. A hop moves an O or H by over 1.5 Å to another site, or changes what an H is bonded to. It keeps any trapped electrons at every minimum and saddle on its way, and in r²SCAN has a barrier back of at least 0.15 eV. Its barrier is r²SCAN's highest saddle over the start, with no zero-point energy or correction for images. Where it has several, those within 0.1 eV of that one were tested too, and some lower ones, as where its prefactor is large. Its rate adds the waiting time over any of them that lengthens the wait by a quarter or more in some method. An untested one may still be the slowest. A rate is along that one way, and counts no time in any minimum but the start. A hop's end may fall further. A single hop may be undone, so these aren't the activation energies of diffusion. Rates are from harmonic transition-state theory with quantum modes and no thermal expansion, times Skodje and Truhlar's tunnelling factor for a parabolic barrier. A prefactor is one saddle's rate divided by exp(−barrier/kT), so it includes the zero-point energy, which the barrier leaves out. Every method's rate has r²SCAN's prefactor, in which any other mode within 15 cm⁻¹ of zero counts as 15. A site that has no such form, as one that traps nothing, has no value. A hop is a site's lowest of its sort in r²SCAN, even where the defect would sooner ionise. A site has no value where none of that sort was converged, and may have none where its search suggests a lower one, so those that have one needn't be typical. Nor has it one in a method in which the hop is shallow, with a filled level at its start or a counted saddle over the conduction edge or within 0.3 eV of it. Two sites of a cell that give the same values, as where they lead to one form, count once. Each quantity is over the sites that have it in all the methods shown, and a method that lacks over a fifth of its sites isn't shown. Sites are grouped by the metals about the vacant site, the hydroxyl's O or the hydride, and for a level about the O that was taken out.", "film's_making": "The film is modelled by 7 cubic, periodic and stoichiometric cells of 156 atoms, with no surface and no hydrogen of their own. A learned potential cooled each from a melt, at 30 K/ps from 1,900 to 700 K, at no pressure. Most compositions were cooled more slowly, but those like this one then tend to crystallise. 1 more of this film's cells was dropped for beginning to crystallise. r²SCAN relaxed the cells to zero pressure, though a cube keeps a shear stress of about 1 GPa, and aged them: it put a vacancy (neutral, and +2) or a proton at each O, or a hydride beside each metal atom, relaxed, undid that and relaxed again, and kept any form that was over 0.04 eV lower with no O–O or metal–metal bond. A wider search can still find lower ones. A sputtered or ALD film isn't made so, and its structure may differ.", "known_errors": {"levels": "At 34 sites r²SCAN's search was repeated with twice the effort and another seed. Of their 60 forms, 49 kept their energy within 0.05 eV. Seven came out lower, by up to 0.4 eV (about 30% of r²SCAN's gap), and four higher, by up to 0.75. Forms in five compositions were relaxed again in cells eight times as large, in r²SCAN at the lower cutoff and with no new search. Some bare vacancies then gave their electrons to the band, and fell by 0.4 to 1.5 eV (30% of r²SCAN's gap or more), so the small cell can hold forms that a film wouldn't. They were all three neutral ones whose filled level lay within 0.3 eV of the conduction edge, three of 13 from there to 0.7, and seven of nine at +1 within 0.6, but none of 13 deeper forms. With electrons kept at the defect, 39 levels moved by 0.05 eV (root mean square; 4% of that gap), and 81 formation energies by 0.06, but 20 others, in which more than five atoms move over 0.5 Å, by 0.18 (15%). At the same structures, 16 r²SCAN levels differed in VASP by 0.04 eV, and 40 formation energies by 0.07 (root mean squares; 3 and 5% of the gap). From each method's conduction edge, 29 levels lay on average 0.57 eV higher in r²SCAN than in the RPA with G₀W₀'s edge, and 0.40 higher in HSE06 (19 and 14% of G₀W₀'s gap). DD-PBE0's and HISS's differed from the RPA's by 2 and 5% of it (root mean squares), though their gaps are 17% wider. Those tests were made before starts that rearrange the film were added at −1. With about twice the starts, that form's energy then stayed within 0.05 eV at 11 of 16 sites, fell at two, by up to 0.7 eV (about half of r²SCAN's gap), and rose at three, by up to 0.5. In cells eight times as large, 20 forms with two electrons trapped beside one H were relaxed again too. Five of the nine whose filled level lay over r²SCAN's conduction edge or within 0.3 eV of it gave them to the band, but none of 11 deeper ones. With their electrons kept, their levels moved by 0.05 eV (root mean square; 3% of r²SCAN's gap). ", "hops": "At 34 sites r²SCAN's search was repeated with twice the effort and another seed. Of their 50 lowest barriers, 37 stayed within 0.05 eV. The rest moved by a median of 24%, and three several-fold, mostly as the defect began in another form. At the full cutoff and with opposite finite differences, 12 hops' r²SCAN prefactors moved by 0.08 of a decade (root mean square; 20%), but the harmonic approximation itself wasn't tested. Converged again in cells eight times as large, in r²SCAN at the lower cutoff, 61 barriers moved by 0.10 eV (root mean square; 12% of their mean), and most where the defect rearranges the film widely. Nine more had saddles whose filled level lay over r²SCAN's conduction edge or within 0.3 eV of it, and at least four of those ionised. Even with their electrons kept at the defect, the nine fell by 25% on average (17% in HSE06 at those structures), and two by over 75%. At the same structures, 31 r²SCAN barriers differed in VASP by 0.05 eV (root mean square; 6%). Against the RPA at the same structures, 36 barriers of defects with H were on average 12% lower in r²SCAN, and 7 to 8% in HSE06 and DD-PBE0, while HISS's scattered by 12%. For 24 of bare vacancies, the root mean square difference was 5% in HSE06 and DD-PBE0, 10% in r²SCAN and 14% in HISS."}, "lab_check": {"levels": "We found no measured thermodynamic level or formation energy of this defect in an amorphous film, so those and their trends with composition are unchecked. In crystalline ZnO, r²SCAN makes H on an O site a shallow donor, as is observed. Five of hydrogen's harmonic wavenumbers in crystalline ZnO and In₂O₃ were 5.3% from measured ones in r²SCAN (root mean square, with the stretches' anharmonicity taken out), which just misses our bar of 5%. This defect's two were 8% low and 5% high. HSE06's gap of amorphous InGaZnO₄ is 21% under measured ones, and DD-PBE0's and HISS's are 8 to 9% over.", "hops": "We found no measured barrier or rate that is known to be this defect's, so these values are unchecked. Models of films' anneals and transistors' drift that were built on like calculations have missed their tests against measurements."}, "density_g/cm³": 5.14, "sites": "21 in 7 cells, each chosen at random, apart from its cell's others", "of_which_are_in_a_lower_form_of_their_cell,_to_which_the_defect_led,_and_needn't_be_typical": 2, "mean_gap_eV": {"HISS": 3.67}, "other_sites_by_their_stable_charge_at_the_conduction_edge,_before_any_hop": {"HISS": {"−1": 12, "+1": 9}}, "the level (+1/−1) from the conduction edge, in eV": {"sites": 21, "mean": {"HISS": 0.0}, "standard_deviation": {"HISS": 0.2}, "least": {"HISS": -0.25}, "most": {"HISS": 0.38}, "note": "At 4 of those 21 sites it rests on a form that is shallow in r²SCAN, with a filled level over the conduction edge or within 0.3 eV of it, and half or more of such forms ionised in a larger cell."}, "the level (+1/−1) from the conduction edge once each charge has made the most downhill of its lowest few hops, if any, in eV": {"sites": 20, "mean": {"HISS": 0.07}, "standard_deviation": {"HISS": 0.23}, "least": {"HISS": -0.25}, "most": {"HISS": 0.54}, "note": "At 4 of those 20 sites it rests on a form that is shallow in r²SCAN, with a filled level over the conduction edge or within 0.3 eV of it, and half or more of such forms ionised in a larger cell."}, "the formation energy at charge +1, in eV": {"sites": 21, "mean": {"HISS": 4.1}, "standard_deviation": {"HISS": 0.42}, "least": {"HISS": 3.35}, "most": {"HISS": 4.81}}, "the formation energy at charge −1, in eV": {"sites": 21, "mean": {"HISS": 4.1}, "standard_deviation": {"HISS": 0.35}, "least": {"HISS": 3.38}, "most": {"HISS": 5.0}, "note": "At 4 of those 21 sites it rests on a form that is shallow in r²SCAN, with a filled level over the conduction edge or within 0.3 eV of it, and half or more of such forms ionised in a larger cell."}, "the trapped electrons' Kohn–Sham level, where it's the highest filled one, at charge −1, from the conduction edge, in eV": {"sites": 21, "mean": {"HISS": -1.94}, "standard_deviation": {"HISS": 0.42}, "least": {"HISS": -2.58}, "most": {"HISS": -1.33}, "note": "It leaves out any site whose level is buried in the valence band in one of these methods, and so may be too shallow. At 4 of those 21 sites it rests on a form that is shallow in r²SCAN, with a filled level over the conduction edge or within 0.3 eV of it, and half or more of such forms ionised in a larger cell."}, "the energy of filling the same site's vacancy from H₂, from charge 0 to +1, for each H and with electrons at the conduction edge, in eV": {"sites": 18, "mean": {"HISS": 0.13}, "standard_deviation": {"HISS": 0.29}, "least": {"HISS": -0.5}, "most": {"HISS": 0.71}}, "the energy of filling the same site's vacancy from H₂, from charge +2 to +1, for each H and with electrons at the conduction edge, in eV": {"sites": 18, "mean": {"HISS": -1.59}, "standard_deviation": {"HISS": 0.44}, "least": {"HISS": -2.5}, "most": {"HISS": -0.84}}, "the barrier of the lowest hop found at charge +1 (from H on metal to a hydroxyl), in eV": {"sites": 20, "mean": {"HISS": 1.59}, "standard_deviation": {"HISS": 0.28}, "least": {"HISS": 1.11}, "most": {"HISS": 2.01}}, "log10 of the rate per second of the lowest hop found at charge +1 (from H on metal to a hydroxyl), at 100 °C": {"sites": 19, "mean": {"HISS": -6.7}, "standard_deviation": {"HISS": 3.5}}, "log10 of the rate per second of the lowest hop found at charge +1 (from H on metal to a hydroxyl), at 250 °C": {"sites": 19, "mean": {"HISS": -1.1}, "standard_deviation": {"HISS": 2.5}}, "log10 of the rate per second of the lowest hop found at charge +1 (from H on metal to a hydroxyl), at 400 °C": {"sites": 19, "mean": {"HISS": 2.1}, "standard_deviation": {"HISS": 2.0}}, "the barrier of the lowest hop found at charge +1 (H moves among the metals), in eV": {"sites": 15, "mean": {"HISS": 1.97}, "standard_deviation": {"HISS": 0.82}, "least": {"HISS": 0.84}, "most": {"HISS": 3.24}}, "log10 of the rate per second of the lowest hop found at charge +1 (H moves among the metals), at 100 °C": {"sites": 15, "mean": {"HISS": -12.9}, "standard_deviation": {"HISS": 10.9}}, "log10 of the rate per second of the lowest hop found at charge +1 (H moves among the metals), at 250 °C": {"sites": 15, "mean": {"HISS": -5.4}, "standard_deviation": {"HISS": 7.8}}, "log10 of the rate per second of the lowest hop found at charge +1 (H moves among the metals), at 400 °C": {"sites": 15, "mean": {"HISS": -1.2}, "standard_deviation": {"HISS": 6.0}}}